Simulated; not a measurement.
{"formula": "RaLa2Cr2TiO9", "space_group": "Cmmm", "property": "electric field gradients and quadrupole couplings", "method": {"name": "r²SCAN+U (U = 1 eV on Cr and 1.4 eV on Ti)", "program": "dft", "known_error": "In our tests on 74 crystals, none a known magnet or with a U, 83 quadrupole couplings lay typically 10% from the measured ones, but small ones can be far off, and in four salts with nearly degenerate d orbitals Fe's Mössbauer splittings were mostly 1.6 to 3 times too large."}, "notes": ["The gradients are for atoms at rest. Vzz is the tensor's principal value of largest size. A coupling is the size of eQVzz/h, for the isotope's tabulated quadrupole moment Q (Stone, IAEA, INDC(NDS)-0833, 2021). A site's number counts its element's sites in the structure's order.", "We haven't compared a gradient at Ra with measurement, so the known error doesn't cover it.", "The gradients are those of the magnetic state, whose order, uneven filling of the orbitals or slight distortion can give a site a gradient or an asymmetry that the structure's symmetry forbids. Where it makes a site's atoms differ, the largest is given. An NQR line leaves out the hyperfine field of that order, which would split it.", "The values leave out spin–orbit coupling.", "The remaining notes are on the crystal's structure and ground state.", "Nearly all the compounds of Ra from which the hull is built are copies of like elements' compounds, so a missing competing phase is likelier than usual.", "In our tests on oxides, the gap in r²SCAN with a U missed measured ones by 0.5 eV on average, and was about as often too wide as too narrow.", "r²SCAN+U can choose the wrong magnetic order, or give one to a crystal that really has none."], "structure": {"cell": {"a": 5.617, "b": 16.598, "c": 3.929}, "sites": [["Ra", "2a", 0, 0, 0], ["La", "4i", 0, 0.3287, 0], ["Cr", "4j", 0, 0.168, 0.5], ["Ti", "2c", 0.5, 0, 0.5], ["O", "2b", 0.5, 0, 0], ["O", "4f", 0.25, 0.25, 0.5], ["O", "4i", 0, 0.1755, 0], ["O", "8q", 0.2345, 0.4124, 0.5]], "relaxed_in": "r²SCAN+U (U = 1 eV on Cr and 1.4 eV on Ti)", "starting_structure": "a guess, made by putting other elements into another crystal's structure, with its cell estimated from like compounds, by learned potentials and a fit to DFT's volumes"}, "values": {"sites": {"Ra": {"Vzz_1e21_V_per_m2": -11.3, "asymmetry": 0.4}, "La": {"Vzz_1e21_V_per_m2": 4.3, "asymmetry": 0.61, "Vzz_axis": "along a (towards a neighbouring O)", "isotope": "139La", "quadrupole_coupling_size_MHz": 21.4, "highest_NQR_line_MHz": 4.41}, "Cr": {"Vzz_1e21_V_per_m2": 0.85, "asymmetry": 0.44, "isotope": "53Cr", "quadrupole_coupling_size_MHz": 3.08, "highest_NQR_line_MHz": 1.59}, "Ti": {"Vzz_1e21_V_per_m2": -1.58, "asymmetry": 0.65, "isotope": "49Ti", "quadrupole_coupling_size_MHz": 9.45, "highest_NQR_line_MHz": 1.93}, "O1": {"Vzz_1e21_V_per_m2": -2.31, "asymmetry": 0.69, "isotope": "17O", "quadrupole_coupling_size_MHz": 1.43, "highest_NQR_line_MHz": 0.399}, "O2": {"Vzz_1e21_V_per_m2": 4.55, "asymmetry": 0.09, "isotope": "17O", "quadrupole_coupling_size_MHz": 2.82, "highest_NQR_line_MHz": 0.843}, "O3": {"Vzz_1e21_V_per_m2": 4.49, "asymmetry": 0.3, "isotope": "17O", "quadrupole_coupling_size_MHz": 2.78, "highest_NQR_line_MHz": 0.82}, "O4": {"Vzz_1e21_V_per_m2": 3.24, "asymmetry": 0.3, "isotope": "17O", "quadrupole_coupling_size_MHz": 2.01, "highest_NQR_line_MHz": 0.591}}}, "ground_state": {"method": "r²SCAN+U", "program": "dft", "energy_above_hull_meV_per_atom": 26, "magnetic_order": "antiferromagnetic"}, "run_times": {"this_property": ["r²SCAN+U single point with electric field gradients (30 atoms, 120 k-points, spin-polarised): 40 s on 16 vCPUs (Intel Xeon)."]}}